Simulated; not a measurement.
{"formula": "TaNb6Sn", "space_group": "Pm-3", "property": "Mössbauer parameters", "of": {"nucleus": "119Sn"}, "method": {"name": "r²SCAN", "program": "dft", "known_error": "In our tests its isomer shifts missed 27 measured ones by 0.12 mm/s on average, and its splittings were typically a quarter off, and too large for tin(II)."}, "notes": ["The parameters are for atoms at rest. Velocities are for the γ ray of 23.87 keV.", "The isomer shift is against CaSnO₃ or SnO₂, from the density at the nucleus by a straight line that is fitted to the measured shifts of 27 sites. How well it ranks similar crystals hasn't been tested.", "The values leave out spin–orbit coupling."], "values": {"sites": {"Sn": {"isomer_shift_mm_per_s": 1.45, "quadrupole_splitting_mm_per_s": 0}}}, "structure": {"cell": {"a": 5.288}, "sites": [["Ta", "1a", 0, 0, 0], ["Nb", "6f", 0.2426, 0, 0.5], ["Sn", "1b", 0.5, 0.5, 0.5]], "relaxed_in": "r²SCAN", "starting_structure": "a calculated one from the Open Quantum Materials Database"}, "ground_state": {"method": "r²SCAN", "program": "dft", "energy_above_hull_meV_per_atom": 0, "magnetic_order": "none"}, "notes_on_the_results": {"notes": ["By Löwdin's projections, Sn's valence shell holds 1.20 s and 3.04 p electrons. These counts move charge from anions to cations, so they compare only between sites with like neighbours, and to about 0.03 electron. In a few test crystals an s electron was worth about +3.6 mm/s of shift, and a p electron −0.4."]}, "run_times": {"this_property": ["r²SCAN single point with electric field gradients (8 atoms, 2,662 k-points): 9 s on 16 vCPUs (AMD EPYC).", "r²SCAN single point with electric field gradients (8 atoms, 1,372 k-points): 15 s on 4 vCPUs (AMD EPYC).", "r²SCAN single point (8 atoms, 686 k-points): 13 s on 4 vCPUs (AMD EPYC).", "Together these used 4.3 vCPU-minutes."]}}